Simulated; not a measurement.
{"formula": "Mg2MnWO6", "space_group": "R3", "property": "magnetic ground state among collinear orders", "method": {"name": "r²SCAN+U (U = 1.7 eV on Mn and 3 eV on W)", "program": "dft", "known_error": "On oxides and halides with a U in our tests, it told rightly whether a magnet has a net moment or is an antiferromagnet in 158 of 184, missed measured ordered moments by 0.3 μB on average, and gave an order to 10 of 11 that really have none. Its competing phases and elements may have used one too. Put on one zero, their energies agreed within 0.13 meV per atom in nine of ten, but about one magnetic run in fifty ended in another state."}, "notes": ["The moments are spins alone, and a site's is that within a sphere whose radius is about 0.4 of its atom's shortest bond.", "The values with spin–orbit coupling rest on a further run, with no atom moved and the spins started along c. All the others leave it out.", "In our tests on oxides of divalent Mn or Ni, the gap in r²SCAN with a U was mostly too narrow, by up to 1.8 eV.", "With spin–orbit coupling a gap in r²SCAN+U is usually too narrow, so it needn't be nearer the real one than the gap without."], "caution": "Some of these results are doubtful; see the notes after them.", "values": {"magnetic_order": "antiferromagnetic", "kind_of_order_is_decided_in_this_method": true, "net_moment_μB_per_formula_unit": 0.0, "site_moments_μB": {"Mn": [4.1, -4.1]}, "with_spin_orbit": {"sizes_of_spin_moments_μB": {"Mn": 4.09}}, "without_it_on_the_same_k_points": {"sizes_of_spin_moments_μB": {"Mn": 4.1}}, "list_of_orders": [{"order": "the ground state's order (spins opposed in none of the Mn–Mn pairs at 5.18 Å and all at 5.55 Å)", "energy_meV_per_magnetic_atom": -2.6}, {"order": "spins opposed in 2/3 of the Mn–Mn pairs at 5.18 Å and 2/3 at 5.55 Å", "energy_meV_per_magnetic_atom": -1.9}, {"order": "spins opposed in 2/3 of the Mn–Mn pairs at 5.18 Å and 1/3 at 5.55 Å", "energy_meV_per_magnetic_atom": -1.8}, {"order": "parallel spins", "energy_meV_per_magnetic_atom": 0}]}, "structure": {"cell": {"a": 5.182, "c": 14.025}, "sites": [["Mg", "3a", 0, 0, 0], ["Mg", "3a", 0, 0, 0.4999], ["Mn", "3a", 0, 0, 0.2167], ["W", "3a", 0, 0, 0.7035], ["O", "9b", 0.0035, 0.6424, 0.4338], ["O", "9b", 0.0077, 0.291, 0.6093]], "relaxed_in": "r²SCAN+U (U = 1.7 eV on Mn and 3 eV on W)", "starting_structure": "a calculated one from the Materials Project"}, "ground_state": {"method": "r²SCAN+U", "program": "dft", "energy_above_hull_meV_per_atom": 17}, "notes_on_the_results": {"notes": ["By their coarse meshes of k-points, the list's energies can be several meV off.", "Spins are parallel out to 5.18 Å, and opposed in all of the Mn–Mn pairs at 5.55 Å and in all at 7.59 Å. The spins form alternating (001) layers, 4.7 Å apart.", "This is the lowest state found from four collinear starts. The list's distances and energies, per Mn, are from rougher runs with fewer k-points, on the structure relaxed from parallel spins. With the full k-points, and relaxed only where that promised a gain, this state lies 2.6 meV per Mn below parallel spins. Relaxing this order promised next to no gain, so its structure is the one to which the parallel start relaxed."]}}